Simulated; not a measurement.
{"series": "the step H in the O vacancy → the vacancy + H on a nearby anion, in a cell of charge +1, at the O vacancy of amorphous Al₂O₃ in a stack of amorphous ZrO₂ on amorphous Al₂O₃, by its depth at interface 1, amorphous ZrO₂ under amorphous Al₂O₃", "what_changes": "its depth, and with it the local bonds and strain, which differ from site to site", "about": "These values are gathered from the members' own records, and the series may have further members that aren't given here. A pair of members is compared in the methods that have both. The methods disagree on it if two put it in opposite orders, each by more than any stated margin, and it's otherwise too close to tell if one is within that margin. Signs are counted likewise. A percentage is null where the mean size is within the margin. Agreement between methods doesn't show that they're right.", "quantities": [{"quantity": "the barrier from the start, in eV", "methods_and_checks": ["Plane-wave PAW DFT, with waves that fade out about a cutoff of 510 eV and end at 561, the one k-point (¼, ¼, ¼) and 0.01 eV of Gaussian smearing. A learned potential proposed each route, and r²SCAN and HSE06 each relaxed its ends and its elastic band, unless a member's note says otherwise. The other hybrids are single points on HSE06's path, and the other functionals on r²SCAN's. Each member has its own lowest route, so the partner atoms can differ, as well as what the series changes. A route has a start and an end. Each is this route's own local minimum, with the reactants or the products side by side, and their lowest form can lie well under it. Against 10 measured activation energies of H₂'s reaction with dangling bonds and of the H's loss, with zero-point terms, HSE06 was 0.35 eV off on average (16% of their size). That missed our marks, but beat predicting no change between like cases. The others' mean misses were: HISS 0.36 eV (17%), r²SCAN 0.39 eV (18%). At the Si and Ge of a channel, its barriers counted from H₂ in the gas were on average 0.33 eV too low (21%), and its energies to free an H atom 0.48 eV too high (18%). Some of the measured barriers count from H₂ dissolved in the oxide, which could move that first error by 0.1 eV (6%) either way. Those are all in Si, SiGe, SiC or SiO₂, and no other material's, passivant's or step's energy was checked."], "members": [{"member": "at a depth of 0.1 Å (O247, which was bonded to two Al and one Zr)", "note": "In HSE06 and r²SCAN the program warned that an end may lie above its minimum, which would make the barrier from it too low. In r²SCAN another route's start, with the reactants placed otherwise, lies 0.15 eV under this one's, so the barrier from there is that much higher.", "HSE06": 2.02, "HISS": 2.33, "r²SCAN": 2.06}, {"member": "at a depth of 0.9 Å (O201, which was bonded to two Al and one Zr)", "note": "In r²SCAN another route's end, with the products placed otherwise, lies 0.47 eV under this one's, so the barrier from there is that much higher. The two paths differ in whether Zr2–O50, Zr27–O44, Zr38–O46 and Zr15–H251 change, so some of the functionals' spread may come from that.", "HSE06": 3.05, "HISS": 3.31, "r²SCAN": 3.13}, {"member": "at a depth of 1.9 Å (O228, which was bonded to three Al)", "note": "In r²SCAN another route's start, with the reactants placed otherwise, lies 0.16 eV under this one's, so the barrier from there is that much higher. In r²SCAN another route's end, with the products placed otherwise, lies 0.39 eV under this one's, so the barrier from there is that much higher.", "HSE06": 2.13, "HISS": 2.4, "r²SCAN": 2.2}, {"member": "at a depth of 5.2 Å (O186, which was bonded to three Al)", "note": "The two paths differ in whether O96–Al146 changes, so some of the functionals' spread may come from that.", "HSE06": 1.46, "HISS": 1.68, "r²SCAN": 1.49}], "agreement": {"margin": 0.05, "all methods": {"on_each_member's_sign": {"agree": 4, "disagree": 0}, "on_each_pair's_order": {"agree": 6, "disagree": 0}}, "HISS against HSE06": {"on_each_member's_sign": {"agree": 4, "disagree": 0}, "on_each_pair's_order": {"agree": 6, "disagree": 0}, "mean_difference": 0.265, "mean_absolute_difference_as_percent_of_the_mean_size": 12.2, "mean_absolute_difference_in_changes_between_members_as_percent_of_their_mean_size": 5.7}, "r²SCAN against HSE06": {"on_each_member's_sign": {"agree": 4, "disagree": 0}, "on_each_pair's_order": {"agree": 6, "disagree": 0}, "mean_difference": 0.055, "mean_absolute_difference_as_percent_of_the_mean_size": 2.5, "mean_absolute_difference_in_changes_between_members_as_percent_of_their_mean_size": 3.7}}}, {"quantity": "the reverse barrier, in eV", "methods_and_checks": ["Plane-wave PAW DFT, with waves that fade out about a cutoff of 510 eV and end at 561, the one k-point (¼, ¼, ¼) and 0.01 eV of Gaussian smearing. A learned potential proposed each route, and r²SCAN and HSE06 each relaxed its ends and its elastic band, unless a member's note says otherwise. The other hybrids are single points on HSE06's path, and the other functionals on r²SCAN's. Each member has its own lowest route, so the partner atoms can differ, as well as what the series changes. A route has a start and an end. Each is this route's own local minimum, with the reactants or the products side by side, and their lowest form can lie well under it. Against 10 measured activation energies of H₂'s reaction with dangling bonds and of the H's loss, with zero-point terms, HSE06 was 0.35 eV off on average (16% of their size). That missed our marks, but beat predicting no change between like cases. The others' mean misses were: HISS 0.36 eV (17%), r²SCAN 0.39 eV (18%). At the Si and Ge of a channel, its barriers counted from H₂ in the gas were on average 0.33 eV too low (21%), and its energies to free an H atom 0.48 eV too high (18%). Some of the measured barriers count from H₂ dissolved in the oxide, which could move that first error by 0.1 eV (6%) either way. Those are all in Si, SiGe, SiC or SiO₂, and no other material's, passivant's or step's energy was checked."], "members": [{"member": "at a depth of 0.1 Å (O247, which was bonded to two Al and one Zr)", "note": "In HSE06 and r²SCAN the program warned that an end may lie above its minimum, which would make the barrier from it too low. In r²SCAN another route's start, with the reactants placed otherwise, lies 0.15 eV under this one's, so the barrier from there is that much higher.", "HSE06": 0.66, "HISS": 0.78, "r²SCAN": 0.6}, {"member": "at a depth of 0.9 Å (O201, which was bonded to two Al and one Zr)", "note": "In r²SCAN another route's end, with the products placed otherwise, lies 0.47 eV under this one's, so the barrier from there is that much higher. The two paths differ in whether Zr2–O50, Zr27–O44, Zr38–O46 and Zr15–H251 change, so some of the functionals' spread may come from that.", "HSE06": 0.63, "HISS": 0.71, "r²SCAN": 0.43}, {"member": "at a depth of 1.9 Å (O228, which was bonded to three Al)", "note": "In r²SCAN another route's start, with the reactants placed otherwise, lies 0.16 eV under this one's, so the barrier from there is that much higher. In r²SCAN another route's end, with the products placed otherwise, lies 0.39 eV under this one's, so the barrier from there is that much higher.", "HSE06": 1.23, "HISS": 1.32, "r²SCAN": 1.07}, {"member": "at a depth of 5.2 Å (O186, which was bonded to three Al)", "note": "The two paths differ in whether O96–Al146 changes, so some of the functionals' spread may come from that.", "HSE06": 1.1, "HISS": 1.24, "r²SCAN": 0.87}], "agreement": {"margin": 0.05, "all methods": {"on_each_member's_sign": {"agree": 4, "disagree": 0}, "on_each_pair's_order": {"agree": 5, "disagree": 0, "too_close_to_tell": 1}}, "HISS against HSE06": {"on_each_member's_sign": {"agree": 4, "disagree": 0}, "on_each_pair's_order": {"agree": 5, "disagree": 0, "too_close_to_tell": 1}, "mean_difference": 0.107, "mean_absolute_difference_as_percent_of_the_mean_size": 11.9, "mean_absolute_difference_in_changes_between_members_as_percent_of_their_mean_size": 9.4}, "r²SCAN against HSE06": {"on_each_member's_sign": {"agree": 4, "disagree": 0}, "on_each_pair's_order": {"agree": 5, "disagree": 0, "too_close_to_tell": 1}, "mean_difference": -0.163, "mean_absolute_difference_as_percent_of_the_mean_size": 18.0, "mean_absolute_difference_in_changes_between_members_as_percent_of_their_mean_size": 24.6}}}, {"quantity": "the reaction energy, in eV", "methods_and_checks": ["Plane-wave PAW DFT, with waves that fade out about a cutoff of 510 eV and end at 561, the one k-point (¼, ¼, ¼) and 0.01 eV of Gaussian smearing. A learned potential proposed each route, and r²SCAN and HSE06 each relaxed its ends and its elastic band, unless a member's note says otherwise. The other hybrids are single points on HSE06's path, and the other functionals on r²SCAN's. Each member has its own lowest route, so the partner atoms can differ, as well as what the series changes. A route has a start and an end. Each is this route's own local minimum, with the reactants or the products side by side, and their lowest form can lie well under it. Against 10 measured activation energies of H₂'s reaction with dangling bonds and of the H's loss, with zero-point terms, HSE06 was 0.35 eV off on average (16% of their size). That missed our marks, but beat predicting no change between like cases. The others' mean misses were: HISS 0.36 eV (17%), r²SCAN 0.39 eV (18%). At the Si and Ge of a channel, its barriers counted from H₂ in the gas were on average 0.33 eV too low (21%), and its energies to free an H atom 0.48 eV too high (18%). Some of the measured barriers count from H₂ dissolved in the oxide, which could move that first error by 0.1 eV (6%) either way. Those are all in Si, SiGe, SiC or SiO₂, and no other material's, passivant's or step's energy was checked."], "members": [{"member": "at a depth of 0.1 Å (O247, which was bonded to two Al and one Zr)", "note": "In HSE06 and r²SCAN the program warned that an end may lie above its minimum, which would make the barrier from it too low. In r²SCAN another route's start, with the reactants placed otherwise, lies 0.15 eV under this one's, so the barrier from there is that much higher.", "HSE06": 1.36, "HISS": 1.55, "r²SCAN": 1.46}, {"member": "at a depth of 0.9 Å (O201, which was bonded to two Al and one Zr)", "note": "In r²SCAN another route's end, with the products placed otherwise, lies 0.47 eV under this one's, so the barrier from there is that much higher. The two paths differ in whether Zr2–O50, Zr27–O44, Zr38–O46 and Zr15–H251 change, so some of the functionals' spread may come from that.", "HSE06": 2.42, "HISS": 2.6, "r²SCAN": 2.69}, {"member": "at a depth of 1.9 Å (O228, which was bonded to three Al)", "note": "In r²SCAN another route's start, with the reactants placed otherwise, lies 0.16 eV under this one's, so the barrier from there is that much higher. In r²SCAN another route's end, with the products placed otherwise, lies 0.39 eV under this one's, so the barrier from there is that much higher.", "HSE06": 0.9, "HISS": 1.08, "r²SCAN": 1.12}, {"member": "at a depth of 5.2 Å (O186, which was bonded to three Al)", "note": "The two paths differ in whether O96–Al146 changes, so some of the functionals' spread may come from that.", "HSE06": 0.36, "HISS": 0.44, "r²SCAN": 0.63}], "agreement": {"margin": 0.05, "all methods": {"on_each_member's_sign": {"agree": 4, "disagree": 0}, "on_each_pair's_order": {"agree": 6, "disagree": 0}}, "HISS against HSE06": {"on_each_member's_sign": {"agree": 4, "disagree": 0}, "on_each_pair's_order": {"agree": 6, "disagree": 0}, "mean_difference": 0.158, "mean_absolute_difference_as_percent_of_the_mean_size": 12.5, "mean_absolute_difference_in_changes_between_members_as_percent_of_their_mean_size": 5.0}, "r²SCAN against HSE06": {"on_each_member's_sign": {"agree": 4, "disagree": 0}, "on_each_pair's_order": {"agree": 6, "disagree": 0}, "mean_difference": 0.215, "mean_absolute_difference_as_percent_of_the_mean_size": 17.1, "mean_absolute_difference_in_changes_between_members_as_percent_of_their_mean_size": 8.4}}}]}